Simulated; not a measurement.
{"formula": "LiLa2FeO6", "space_group": "R-3", "property": "lattice thermal conductivity", "of": {"temperature_K": 600}, "method": {"name": "the phonons' Boltzmann equation with three-phonon, four-phonon and isotope scattering but none by spins, and wave-like tunnelling between branches, on forces from r²SCAN+U", "program": "The DFT code, phono3py 4.13 and FourPhonon 1.3, with our own scripts for the force constants", "known_error": "In our tests near 300 K, some in PBEsol, crystals that were too anharmonic for this method or had imaginary modes came out at 0.3 to 4 times the measured value."}, "notes": ["The crystal is taken as perfectly ordered, and any mixing of its elements on one kind of site, as in a solid solution, would usually lower the conductivity, and greatly if their masses differ widely.", "Wavevectors q are in the reciprocal axes of the conventional cell.", "The remaining notes are on the crystal's structure and ground state.", "In our tests on oxides, the gap in r²SCAN with a U missed measured ones by 0.5 eV on average, and was about as often too wide as too narrow.", "r²SCAN+U can choose the wrong magnetic order, or give one to a crystal that really has none."], "caution": "Some of these results are doubtful; see the notes after them.", "structure": {"cell": {"a": 5.459, "c": 13.111}, "sites": [["Li", "3a", 0, 0, 0], ["La", "6c", 0, 0, 0.2497], ["Fe", "3b", 0, 0, 0.5], ["O", "18f", 0.0176, 0.4599, 0.2472]], "relaxed_in": "r²SCAN+U (U = 2.5 eV on Fe)", "starting_structure": "a calculated one from the Materials Project"}, "values": {"conductivity_W_per_m_K": null}, "ground_state": {"method": "r²SCAN+U", "program": "dft", "energy_above_hull_meV_per_atom": 0, "magnetic_order": "antiferromagnetic"}, "notes_on_the_results": {"notes": ["The conductivity isn't settled, since at 600 K the calculated widths of its phonons are on average 8.4% of their frequencies, and we trust this perturbation theory only up to 8%. Without four-phonon scattering, whose calculated rates are unsure once they are so high, the mean width would be 5.5%. The fitted force constants give no imaginary phonon.", "The solution itself came to 1.54 W/(m K), as a mean over directions. That and the figures below may be far off, and count as no values. In our tests, crystals that were too anharmonic mostly came out at 0.4 to 0.9 times their measured conductivities, but CuI at 4 times. The force constants were fitted to the forces in 70 randomly displaced supercells, with Born charges found by perturbation theory with PBEsol+U, on the crystal as relaxed in that, with a U of 3.5 eV on Fe.", "By direction, the solution came to 1.41 W/(m K) in the plane of a and b, and 1.80 along c.", "The forces are those of the antiferromagnetic state that was calculated, at 0 K. Its spins then have less symmetry than the crystal, so the fit averages the force constants over their domains, and misses the harmonic forces by 1.0%. Heat that the spins carry is left out, and so is their scattering of phonons. That scattering would lower the lattice's part, above all where the spins are disordered. In our test at 300 K, MnF₂, MnO and MnTe, and NiO and Fe₂O₃ with a U, came out at 0.7 to 1.4 times their measured conductivities, but Cr₂O₃ at 3.4 times.", "The heat capacity is 3.44 MJ/(m³ K). In displacements as large as classical thermal motion's, the cubic forces are 20% of the harmonic ones. The strongest bonds set that figure, which says little of a loosely held atom. Over all the modes, most of which carry little heat, the phonons' widths are on average 8.4% of their frequencies, and would be 5.5% without four-phonon scattering. Four-phonon collisions make 23% of the scattering of those that carry the heat.", "Half of the heat is carried by phonons below 88 cm⁻¹, and nine tenths below 569, in a spectrum that reaches 689. Half is carried by free paths of over 1.1 nm, in modes that hold 3.9% of the heat capacity. Half is carried by phonons that are faster than 2.4 km/s, and half by those that live longer than 0.74 ps. These medians follow whichever modes still carry the heat, so more scattering can raise them.", "By frequency, in steps of 100 cm⁻¹ from zero, the shares of the heat are 55, 14, 6, 2, 4 and 14%, with 4% above 600. By branch, counted from the lowest at each wavevector, the first 6 carry 16, 24, 15, 3, 2 and 2%, and the other 24 together 38%.", "These are the 8 modes with the largest shares of the heat on this mesh of 1,215 wavevectors, each with its number of equivalent wavevectors, its frequency, speed and lifetime, and their joint share: branch 2 at q = (1/9, 0, 0), ×6, 27 cm⁻¹, 3.5 km/s, 7.0 ps, 3.4%; branch 3 at q = (0, 0, 1/5), ×2, 33 cm⁻¹, 6.3 km/s, 6.4 ps, 2.0%; branch 3 at q = (1/9, 0, 0), ×6, 42 cm⁻¹, 4.8 km/s, 2.2 ps, 2.0%; branch 1 at q = (1/9, 0, 0), ×6, 23 cm⁻¹, 3.1 km/s, 5.2 ps, 1.9%; branch 3 at q = (1/9, 0, 1/5), ×6, 55 cm⁻¹, 5.4 km/s, 2.1 ps, 1.9%; branch 2 at q = (0, 1/9, 1/5), ×6, 31 cm⁻¹, 3.4 km/s, 5.2 ps, 1.8%; branch 2 at q = (1/9, 0, 1/5), ×6, 30 cm⁻¹, 3.1 km/s, 5.5 ps, 1.6%; branch 3 at q = (0, 1/9, 1/5), ×6, 52 cm⁻¹, 5.2 km/s, 1.4 ps, 1.2%. The modes nearest Γ also stand for the longer waves that the mesh misses, so their shares, and those of the lowest frequencies, depend on the mesh. The four-phonon rates are sampled at random, so the lifetime and share of a mode that is scattered mostly that way can be far off.", "It would be 21% higher without four-phonon scattering, the same with one isotope of each element, and 1% lower by relaxation times, which treat every collision as resisting the flow. Tunnelling between modes gives 37% of it, or 0.57 W/(m K), which is left out of the shares of the heat above. Our own correction for the longest sound waves, which phono3py's mesh samples poorly, gives 5% of the conductivity. In grains of 100 nm, whose walls scatter every phonon, it is 1.48 W/(m K), or 96% as much. That includes 0.57 W/(m K) of tunnelling, which was calculated again with the walls' scattering added to the modes' widths. Of the heat in those grains, tunnelling aside, half is carried below 94 cm⁻¹ and nine tenths below 571, and the lowest three branches carry 53%. With tunnelling, the conductivity within such a grain is 1.36 W/(m K) along a, 1.36 along b and 1.72 along c. Tunnelling isn't calculated again for the mean values without four-phonon scattering and with one isotope of each element, but is held at 0.57 W/(m K).", "By the fitted force constants, the lowest optical mode at Γ is 66 cm⁻¹, with 89% of its kinetic energy on O and 11% on La; and the lowest mode of the waves that double the cell, at q = (0, 1/2, 1), is 59 cm⁻¹, with 71% of its kinetic energy on La and 29% on O. A mode can be low because its atoms are heavy, so these shares needn't show which atom is held most loosely.", "At 600 K its phonons are strongly damped. Heat then also shifts their frequencies, which is left out, and can change the value by a third or more.", "A separate calculation of its harmonic spectrum, by frozen waves, found no imaginary mode at its own wavevectors."]}, "run_times": {"this_property": ["Drawing of randomly displaced supercells: 2 s on 4 vCPUs (AMD EPYC).", "r²SCAN+U single point, 74 runs (spin-polarised): from 20 s (60 atoms, 12 k-points) to 1.8 min (100 atoms, 18 k-points) on 16 vCPUs, summing to 51 min.", "PBEsol+U single point (20 atoms, 36 k-points, spin-polarised): 18 s on 4 vCPUs (AMD EPYC).", "PBEsol+U single point (20 atoms, 192 k-points, spin-polarised): 17 s on 16 vCPUs (AMD EPYC).", "PBEsol+U relaxation (20 atoms, 36 k-points, spin-polarised, 11 steps): 18 s on 16 vCPUs (AMD EPYC).", "PBEsol+U single point with band energies, 2 runs (20 atoms, 192 k-points, spin-polarised): 18 s (bands at 30 k-points) and 40 s (bands at 155 k-points) on 16 vCPUs (AMD EPYC).", "PBEsol+U DFPT permittivity and Born charges with their ground state (20 atoms, 96 k-points, further k-points of its own for the field's response, spin-polarised): 57 s on 16 vCPUs (AMD EPYC).", "phono3py and FourPhonon, phonon Boltzmann transport with three-phonon scattering and randomly sampled four-phonon processes, after a fit of force constants to given forces (10 atoms, 1,215 three-phonon q-points): 4.0 min on 16 vCPUs (AMD EPYC).", "Together these used 15 vCPU-hours."]}}